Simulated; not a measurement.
{"formula": "HgCoV2O7", "space_group": "C2", "property": "relaxed structure and formation energy", "method": {"name": "r²SCAN+U (U = 2.3 eV on Co and 1 eV on V)", "program": "dft", "known_error": "On oxides and halides with a U in our tests, it missed measured formation enthalpies by 0.03 eV per atom and volumes by 1% on average. Its competing phases and elements may have used any of our builds. Put on one zero, their energies agreed within 0.13 meV per atom in nine of ten, but about one magnetic run in fifty ended in another state."}, "notes": ["A learned potential took the relaxation's first steps, and DFT finished it. No distortion of lower symmetry was looked for, except any that an order of spins or orbitals brings, so the crystal may be unstable against one.", "The values with spin–orbit coupling rest on a further run, with no atom moved and the spins started along c. All the others leave it out.", "The hull is built from a list of measured and predicted phases of these elements, in the same method. Most of those were relaxed by a learned potential and then loosely by DFT, which in a few left the potential's cell as it was.", "The energies of the metals with a U, and of O₂, F₂ and Cl₂, each have a shift that is fitted to measured formation enthalpies.", "A label such as O1 counts that element's sites, in the structure's order.", "Our list of phases has no other structure of this formula, so none was compared.", "Its gap is called direct or indirect in the zone of the magnetic cell, which is twice as large as the crystal's primitive cell and folds its bands.", "In our tests on oxides, the gap in r²SCAN with a U missed measured ones by 0.5 eV on average, and was about as often too wide as too narrow.", "r²SCAN+U can choose the wrong magnetic order, or give one to a crystal that really has none."], "caution": "Some of these results are doubtful; see the notes after them.", "structure": {"cell": {"a": 7.109, "b": 8.608, "c": 4.898, "beta": 103.93}, "sites": [["Hg", "2a", 0, 0, 0], ["Co", "2a", 0, 0.389, 0], ["V", "4c", 0.2147, 0.7248, 0.4111], ["O", "2b", 0, 0.7909, 0.5], ["O", "4c", 0.112, 0.2084, 0.2808], ["O", "4c", 0.172, 0.5559, 0.2451], ["O", "4c", 0.2319, 0.3663, 0.8095]], "relaxed_in": "r²SCAN+U (U = 2.3 eV on Co and 1 eV on V)", "before_relaxation": {"source": "a calculated one from the Open Quantum Materials Database", "space_group": "C2", "cell": {"a": 7.065, "b": 8.581, "c": 4.834, "beta": 103.02}, "sites": [["Hg", "2a", 0, 0, 0], ["Co", "2a", 0, 0.3958, 0], ["V", "4c", 0.2181, 0.7302, 0.4126], ["O", "2b", 0, 0.8015, 0.5], ["O", "4c", 0.1085, 0.2136, 0.2753], ["O", "4c", 0.1739, 0.5584, 0.244], ["O", "4c", 0.2251, 0.3762, 0.8087]]}}, "values": {"formation_energy_eV_per_atom": -1.838, "energy_above_hull_meV_per_atom": 2, "band_gap_eV": 1.9, "gap_is_direct": false, "least_direct_gap_eV": 2.06, "density_g_per_cm3": 5.4, "volume_Å3_per_atom": 13.22, "magnetic_order": "antiferromagnetic", "kind_of_order_is_decided_in_this_method": true, "net_moment_μB_per_formula_unit": 0.0, "formation_energy_with_spin_orbit_eV_per_atom": -1.835, "band_gap_with_spin_orbit_eV": 1.88, "dimensions_of_bonding": 3, "is_polar": true, "nearest_neighbours_Å": {"V–O": 1.66, "Co–O": 2.07, "Hg–O": 2.23}, "neighbours": {"Hg": "4 O (2 at 2.23 and 2 at 2.28 Å) [HgO₄, with angles of 76, 91, 118 and 143°]", "Co": "6 O (2 at 2.07, 2 at 2.09 and 2 at 2.10 Å) [CoO₆ octahedron, angles 82 to 103°]", "V": "4 O at 1.66 to 1.78 Å [VO₄ tetrahedron, angles 105 to 113°]", "O1": "2 V at 1.78 Å (143° apart)", "O2 and O4": "1 V at 1.71 to 1.73 Å, 1 Co at 2.09 to 2.10 Å and 1 Hg at 2.23 to 2.28 Å", "O3": "1 V at 1.66 Å and 1 Co at 2.07 Å (V–O–Co 155°)"}, "shortest_distances_of_other_pairs_Å": {"Hg–V": 3.24, "Hg–Co": 3.35, "V–V": 3.37, "Co–V": 3.41}, "lowest_mixture_of_other_formulas": [{"formula": "Co2V2O7", "space_group": "P2_1/c", "share_of_atoms": 0.5, "formation_energy_eV_per_atom": -2.01, "structure_is_from": "the Materials Project"}, {"formula": "Hg2V2O7", "space_group": "Pnma", "share_of_atoms": 0.5, "formation_energy_eV_per_atom": -1.671, "structure_is_from": "the Materials Project"}], "energy_above_that_mixture_meV_per_atom": 2}, "notes_on_the_results": {"notes": ["Through its 4 O, Hg shares an edge with 1 Co, and corners with 2 Co and 4 V. Through its 6 O, Co shares an edge with 1 Hg, and corners with 2 Hg and 6 V. Through its 4 O, V shares corners with 2 Hg, 3 Co and 1 V (V–O–V 143°).", "The formation energy is relative to solid Hg, Co's fitted energy, V's fitted energy and O₂'s fitted energy.", "Occupations of the d shells' natural orbitals, out of 1 for each spin, with U = 2.3 eV on Co and 1 eV on V: Co, majority 1.00, 0.99 × 2, 0.98 × 2 and minority 0.98 × 2, 0.11 × 2, 0.04; V, majority 0.37, 0.35, 0.32, 0.30, 0.28 and minority 0.36, 0.35, 0.33, 0.30, 0.27.", "The electrons with a U may settle in several states, and this is the lowest that a search found in this cell."]}, "run_times": {"relaxation_and_ground_state": ["The learned potential PET-OMat, first guess at the structure, which DFT may not use (11 atoms): 11 s on 4 vCPUs (AMD EPYC).", "r²SCAN+U single point, 14 runs: from 9 s (11 atoms, 75 k-points, light settings) to 40 s (22 atoms, 40 k-points, spin-polarised, light settings) on 4 vCPUs (Intel Xeon), summing to 5.5 min.", "r²SCAN+U single point, 5 runs (spin-polarised): from 13 s (22 atoms, 48 k-points, light settings) to 38 s (22 atoms, 40 k-points, light settings) on 16 vCPUs (Intel Xeon), summing to 2.2 min.", "r²SCAN+U search for the lowest filling of the orbitals, 2 runs (spin-polarised, light settings): 35 s (22 atoms, 12 k-points) and 72 s (11 atoms, 3×3×3 k-mesh) on 4 vCPUs (Intel Xeon).", "r²SCAN+U relaxation (11 atoms, 60 k-points, spin-polarised, 7 steps): 20 s on 16 vCPUs (Intel Xeon).", "r²SCAN+U single point with band energies, 4 runs (22 atoms, spin-polarised): from 16 s (24 k-points, bands at 12 k-points) to 55 s (144 k-points, bands at 76 k-points) on 16 vCPUs (Intel Xeon), summing to 2.5 min.", "r²SCAN+U+SOC single point with band energies (22 atoms, 24 k-points, bands at 12 k-points): 2.1 min on 16 vCPUs (Intel Xeon).", "Together these used 2.4 vCPU-hours."]}}